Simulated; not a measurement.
{"formula": "K3B6O10Cl", "space_group": "R3m", "property": "an insulator's quasiparticle gap, as photoemission measures it", "method": {"name": "G₀W₀, starting from the crystal as relaxed in r²SCAN", "program": "dft", "settings": {"start": "HSE06"}, "as_run": ["G₀W₀ from HSE06, by the DFT code, on the structure that r²SCAN relaxed in the DFT code, with the screening's full dependence on frequency and without spin–orbit coupling or phonons."], "by_quantity": ["band gap, least direct gap: G₀W₀ from HSE06"], "in_general": "One step of many-body perturbation theory corrects a starting functional's band edges for screened exchange and correlation. Excitons, phonons and spin–orbit coupling, which usually lower absorption edges, are left out. Started from r²SCAN it averaged 0.1 eV above 24 simple solids' measured gaps, and started from HSE06 0.3, scattering by 0.2. From r²SCAN, shallow filled d levels left gaps too narrow, by 1.4 eV in CuCl and 0.5 in ZnO, probably partly because our basis is incomplete. The DFT code calculates the quasiparticle levels. Our own scripts extrapolate them in plane waves and k-points, interpolate the corrections onto the crystal's denser bands, and for heavy atoms may estimate spin–orbit coupling from its effect in r²SCAN."}, "notes": ["G₀W₀ from HSE06, by the DFT code, on the structure that r²SCAN relaxed in the DFT code, with the screening's full dependence on frequency and without spin–orbit coupling or phonons."], "caution": "Some of these results are doubtful; see the notes after them.", "values": {"band_gap_by_G₀W₀_from_HSE06_in_eV": 9.23, "least_direct_gap_by_G₀W₀_from_HSE06_in_eV": 9.23, "excess_of_the_least_direct_gap_over_the_band_gap_by_G₀W₀_from_HSE06_in_eV": 0}, "structure": {"cell": {"a": 10.073, "c": 8.86}, "sites": [["K", "9b", 0.1538, 0.8462, 0], ["B", "9b", 0.1506, 0.8494, 0.5538], ["B", "9b", 0.246, 0.754, 0.3354], ["O", "3a", 0, 0, 0.6601], ["O", "9b", 0.2228, 0.7772, 0.4925], ["O", "18c", 0.0994, 0.4319, 0.257], ["Cl", "3a", 0, 0, 0.2098]], "relaxed_in": "r²SCAN", "starting_structure": "a measured one from the Crystallography Open Database"}, "notes_on_the_results": {"notes": ["Band gap by G₀W₀: 9.23 eV, direct, at Γ. Other k-points, in another valley or along a flat band, lie so near an edge in energy that whether the gap is direct is too close to tell. Taken at face value, the valence band is 0.01 eV lower at the zone-boundary point k = (0.5, 0.5, 0) than at Γ. Here k is in the reciprocal axes of the conventional cell.", "In HSE06, G₀W₀'s two edge states lie 6.93 eV apart. With bare exact exchange in place of HSE06's exchange and correlation they would lie 14.2 eV apart, so screening takes back 4.9 eV. The quasiparticles' weights Z are 0.84 at the top and 0.89 at the bottom.", "Convergence: 32 k-points, with the screening and the empty bands cut off at 100 eV, give an unconverged 8.89 eV. Extrapolating the mesh, from 8 and 32 points, changes that by −0.01 eV. Extrapolating the basis, by runs with harder PAW files and cutoffs of up to 260 eV on a coarser mesh, from r²SCAN, and by a remainder that is fitted to higher cutoffs in small cells, changes it by +0.35 eV. The numerical error is about ±0.06 eV, mostly from the basis."], "on_the_method": {"caveats": ["The numerical error is about ±0.06 eV, mostly from the basis."], "uncertainty_of_the_calculation": {"band gap": "0.06 eV"}}}, "run_times": {"this_calculation": ["G₀W₀@HSE06 quasiparticle energies with their ground state (20 atoms, 2×2×2 k-mesh, 645 bands, 100 eV screening cutoff): 31 s on 4 vCPUs (AMD EPYC).", "G₀W₀@HSE06 quasiparticle energies with their ground state (20 atoms, 32 k-points, 645 bands, 100 eV screening cutoff): 53 s on 16 vCPUs (AMD EPYC).", "G₀W₀@r²SCAN quasiparticle energies with their ground state, 3 runs (20 atoms, 4 k-points): from 6 s (645 bands, 100 eV screening cutoff) to 20 s (1,305 bands, 165 eV screening cutoff) on 4 vCPUs (AMD EPYC), summing to 38 s.", "G₀W₀@r²SCAN quasiparticle energies with their ground state (20 atoms, 4 k-points, 2,527 bands, 260 eV screening cutoff): 21 s on 16 vCPUs (AMD EPYC).", "r²SCAN single point with band energies (20 atoms, 54 k-points, bands at 2 k-points): 7 s on 4 vCPUs (AMD EPYC).", "Together these used 25 vCPU-minutes."]}}